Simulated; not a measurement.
{"formula": "K2LiAgF6", "space_group": "Fm-3m", "property": "band gap", "method": {"name": "HSE06, without phonons or spin–orbit coupling", "program": "our DFT code", "known_error": "We have no test on such magnets, and in our tests on 44 magnetic insulators of 3d metals HSE06 missed the measured gap by 0.7 eV on average."}, "notes": ["Whether the gap is direct is judged in the zone of the magnetic cell, which is twice as large as the crystal's primitive cell and folds its bands.", "The remaining notes are on the crystal's structure and ground state.", "r²SCAN can choose the wrong magnetic order, or give one to a crystal that really has none."], "structure": {"cell": {"a": 8.163}, "sites": [["K", "8c", 0.25, 0.25, 0.25], ["Li", "4a", 0, 0, 0], ["Ag", "4b", 0.5, 0.5, 0.5], ["F", "24e", 0.2468, 0, 0]], "relaxed_in": "r²SCAN", "starting_structure": "a calculated one from the Alexandria database"}, "values": {"band_gap_eV": 2.68, "gap_type": "indirect", "least_direct_gap_eV": 2.78}, "ground_state": {"method": "r²SCAN", "program": "our DFT code", "energy_above_hull_meV_per_atom": 0, "band_gap_eV": 1.15, "magnetic_order": "antiferromagnetic"}, "repeats": [{"of": "relaxation and ground state", "report": ["VASP relaxed K₂LiAgF₆ again in r²SCAN, from our DFT code's structure but with its own starting spins, with VASP's own PAW files and energies of the elements. Our DFT code's values are in brackets.", "It has space group Fm-3m, with a = 8.161 Å (8.163 Å).", "Formation energy: −2.399 eV per atom (−2.387).", "Volume: 13.59 Å³ per atom (13.60).", "Gap in HSE06: 2.81 eV (2.68).", "Gap in r²SCAN: 1.28 eV (1.15).", "Net moment: 0.00 μB per formula unit (0.00).", "Largest site moment: 0.96 μB (0.95).", "Magnetism: antiferromagnetic, with no net moment. Spins are opposed in half of the Ag–Ag pairs at 5.77 Å and in all at 8.16 Å. The spins form alternating (111) layers, 4.7 Å apart. The moments within atomic spheres, whose radii are about 0.4 of each atom's shortest bond and so grow with it, are Ag ±0.96, F ±0.16 μB.", "This is the lowest state found from four collinear starts. On the structure relaxed from parallel spins, rougher runs with fewer k-points give the states these energies in meV per Ag, by the share of Ag–Ag pairs that are opposed: this order (half at 5.77 Å), −11.0; 2/3 at 5.77 Å, −5.3; parallel, 0; no moments, +579. With the full k-points, and relaxed only where that promised a gain, this state lies 9.6 meV per Ag below parallel spins. Relaxing this order promised next to no gain, so its structure is the one to which the parallel start relaxed. In the list, the state at +579 is a metal."], "run_times": {"this_calculation": ["The learned potential PET-OMat, finite-difference Hessian to precondition DFT's relaxation (10 atoms): 9 s on 4 vCPUs (AMD EPYC)."]}}], "run_times": {"this_property": ["Our DFT code, HSE06 single point with band energies (20 atoms, 32 k-points, bands at 1 k-point, spin-polarised): 18 s on 16 vCPUs (AMD EPYC)."]}}